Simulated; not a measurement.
{"series": "The size of Ag on a site of Al in metals", "what_changes": "the host", "about": "These values are gathered from the members' own records, and the series may have further members that aren't given here. A pair of members is compared in the methods that have both. The methods disagree on it if two put it in opposite orders, each by more than any stated margin, and it's otherwise too close to tell if one is within that margin. Signs are counted likewise. A percentage is null where the mean size is within the margin. Agreement between methods doesn't show that they're right.", "quantities": [{"quantity": "the relaxation volume, in Å³", "methods_and_checks": ["Plane-wave PAW DFT, from supercells' stresses, with each method on its own lattice. On about 4×4×4 k-points the main method (PBEsol, or RPBE in Fe, Co and Ni) missed 63 measured volumes of solutes and vacancies in elemental metals by just over 25% of their mean size on average, with every clear sign right, which narrowly fails a mark that was set beforehand. It was worst in iron and for both vacancies that were checked, whose contractions came out about twice the measured ones. No compound was checked. The series' departures from straight lines depend on the k-mesh, and are unsure."], "members": [{"member": "B2 NiAl", "PBEsol": 3.8, "r²SCAN": 4.2, "RPBE": 4.9}, {"member": "B2 RuAl", "PBEsol": 4.0, "r²SCAN": 4.3, "RPBE": 4.8}, {"member": "L1₂ Al3Sc", "PBEsol": 1.7, "r²SCAN": 2.3, "RPBE": 2.8}, {"member": "θ-phase CuAl2", "PBEsol": 0.9, "r²SCAN": 1.7, "RPBE": 2.4}], "agreement": {"margin": 0.7, "all methods": {"on_each_member's_sign": {"agree": 4, "disagree": 0}, "on_each_pair's_order": {"agree": 4, "disagree": 0, "too_close_to_tell": 2}}, "r²SCAN against PBEsol": {"on_each_member's_sign": {"agree": 4, "disagree": 0}, "on_each_pair's_order": {"agree": 4, "disagree": 0, "too_close_to_tell": 2}, "mean_difference": 0.525, "mean_absolute_difference_as_percent_of_the_mean_size": 20.2, "mean_absolute_difference_in_changes_between_members_as_percent_of_their_mean_size": 14.9}, "RPBE against PBEsol": {"on_each_member's_sign": {"agree": 4, "disagree": 0}, "on_each_pair's_order": {"agree": 4, "disagree": 0, "too_close_to_tell": 2}, "mean_difference": 1.12, "mean_absolute_difference_as_percent_of_the_mean_size": 43.3, "mean_absolute_difference_in_changes_between_members_as_percent_of_their_mean_size": 18.4}}}]}